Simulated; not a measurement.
{"formula": "Sc4PdPt3", "space_group": "P4/mmm", "property": "plasma frequency and Fermi velocity", "method": {"name": "r²SCAN", "program": "The DFT code and BoltzTraP2 26.3.1", "known_error": "In our tests on 28 metals, its plasma frequencies missed the measured ones by 13% in the median and were mostly too high, most of all in the magnets Fe and FeSn, at 1.7 and 2.6 times the measured."}, "notes": ["BoltzTraP2 interpolated the bands from 144 irreducible k-points. The sums over the Fermi surface are at 300 K, without spin–orbit coupling. The plasma frequency is Drude's, unscreened. All electrons are taken to have one mean free path λ, which isn't calculated. Correlations that make electrons heavier are left out."], "values": {"plasma_frequency_eV": 6.3, "rms_fermi_velocity_1e5_m_per_s": 6.98, "resistivity_times_mean_free_path_1e-16_ohm_m2": 8.9, "lowest_plasma_frequency_eV": 6.28, "highest_plasma_frequency_eV": 6.34, "resistivity_times_mean_free_path_along_best_axis_1e-16_ohm_m2": 8.68, "resistivity_times_mean_free_path_along_worst_axis_1e-16_ohm_m2": 9.02}, "structure": {"cell": {"a": 4.638, "c": 6.594}, "sites": [["Sc", "4i", 0, 0.5, 0.2512], ["Pd", "1a", 0, 0, 0], ["Pt", "1b", 0, 0, 0.5], ["Pt", "1c", 0.5, 0.5, 0], ["Pt", "1d", 0.5, 0.5, 0.5]], "relaxed_in": "r²SCAN", "starting_structure": "a calculated one from the Alexandria database"}, "ground_state": {"method": "r²SCAN", "program": "dft", "energy_above_hull_meV_per_atom": 7, "magnetic_order": "none"}, "notes_on_the_results": {"notes": ["The plasma frequency is 6.28 eV in the ab plane and 6.34 along c, with a root mean square of 6.30. On their own k-mesh, these sums have 0.55 states per eV and atom at the Fermi level.", "The resistivity times λ is 9.02 × 10⁻¹⁶ Ω m² in the ab plane and 8.68 along c, with a harmonic mean of 8.90."]}, "run_times": {"this_property": ["r²SCAN single point with band energies, 2 runs (8 atoms, 294 k-points): 13 s (bands at 60 k-points) and 16 s (bands at 144 k-points) on 4 vCPUs (AMD EPYC).", "r²SCAN single point with band energies (8 atoms, 294 k-points, bands at 320 k-points): 12 s on 16 vCPUs (AMD EPYC).", "BoltzTraP2, band interpolation and Boltzmann transport, 2 runs (8 atoms): 11 s (7 bands, 60 irreducible k-points) and 13 s (8 bands, 144 irreducible k-points) on 4 vCPUs (Intel Xeon).", "Together these used 6.7 vCPU-minutes."]}}